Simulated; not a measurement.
{"formula": "Ca3La2PuN6", "space_group": "C2/m", "property": "effective masses", "method": {"name": "r²SCAN without spin–orbit coupling or phonons, as the bare bands' conductivity masses, averaged over each edge's carriers at 300 K", "program": "The DFT code and BoltzTraP2 26.3.1"}, "notes": ["A carrier's mass is the harmonic mean over directions.", "The distance to the next band is the least at one k-point, among the states within 0.1 eV of the edge.", "The moments are held in their order, which a real crystal may have lost at 300 K. Another order, even of nearly the same energy, can halve or double a heavy mass.", "Values are capped at 50 mₑ. A heavier mass is only rough, and the interpolation's noise can make it far too light.", "In reality an actinide's 5f bands are much changed by spin–orbit coupling and by correlation, which are left out, so the figures for any edge that is made of them are only a rough guide.", "The remaining notes are on the crystal's structure and ground state.", "A partly filled 5f shell has several states in r²SCAN, and a calculation can end in one that is up to 0.1 eV per atom above the lowest, with another gap and another ranking of the magnetic orders.", "r²SCAN puts the filled 5f levels of plutonium too high and the empty ones too low, so the real gap may be much wider than r²SCAN's.", "r²SCAN can choose the wrong magnetic order, or give one to a crystal that really has none."], "caution": "Some of these results are doubtful; see the notes after them.", "values": {"electron_mass_mₑ": 8.3, "electron_masses_by_direction_mₑ": {"along b": 5.7, "along a": 5.8, "normal to the ab plane": "over 50"}, "electron_density_of_states_mass_mₑ": 7.3, "effective_density_of_conduction_states_at_300_K_per_cm3": 4.9e+20, "distance_to_the_next_conduction_band_of_its_spin_eV": 0.1, "hole_mass_mₑ": 3.7, "hole_masses_by_direction_mₑ": {"along b": 2.4, "at 2° from a": 3.0, "at 2° from the normal to the ab plane": 22}, "hole_density_of_states_mass_mₑ": 4.8, "effective_density_of_valence_states_at_300_K_per_cm3": 2.6e+20, "distance_to_the_next_valence_band_of_its_spin_eV": 0.58}, "structure": {"cell": {"a": 6.247, "b": 10.842, "c": 6.082, "beta": 110.09}, "sites": [["Ca", "2a", 0, 0, 0], ["Ca", "4g", 0, 0.3361, 0], ["La", "4h", 0, 0.1707, 0.5], ["Pu", "2d", 0, 0.5, 0.5], ["N", "4i", 0.2951, 0, 0.7076], ["N", "8j", 0.2292, 0.3485, 0.7332]], "relaxed_in": "r²SCAN", "starting_structure": "a calculated one from the Alexandria database"}, "ground_state": {"method": "r²SCAN", "program": "dft", "energy_above_hull_meV_per_atom": 40, "magnetic_order": "antiferromagnetic"}, "notes_on_the_results": {"notes": ["Electrons: 5.70 mₑ along b, 5.81 along a and 83 normal to the ab plane, with a harmonic mean of 8.34. Their density-of-states mass, with all bands and valleys, is 7.30 mₑ. At the edge's own wavevector, the next band of its spin lies 0.23 eV higher. Among the states within 0.1 eV of the edge, that vertical distance falls to about 0.10 eV.", "The gap of these bands, 0.55 eV, is well under HSE06's, 1.67, so their edges may be other states than the real ones, or have other shapes.", "The magnetic cell is twice as large as the crystal's primitive cell. That folds the bands, so the next band can be the same one, brought from another wavevector.", "The remaining notes are on the crystal's structure and ground state.", "The ground state's moments on plutonium are the spins alone, without the orbital moments that spin–orbit coupling brings. The real moments on plutonium, and their order, may be quite different, or they may vanish."], "on_the_method": {"known_error": "We have no test on magnets or on bands as narrow as its electrons' and holes', whose masses depend strongly on the functional, and whose real carriers often hop as small polarons."}}, "run_times": {"this_property": ["r²SCAN single point with band energies, 6 runs (24 atoms, 144 k-points, spin-polarised): from 34 s (bands at 19 k-points) to 4.5 min (bands at 292 k-points) on 16 vCPUs, summing to 12 min.", "BoltzTraP2, band interpolation and Boltzmann transport (24 atoms, 12 bands, 318 irreducible k-points): 5 s on 4 vCPUs (AMD EPYC).", "Together these used 3.2 vCPU-hours."]}}